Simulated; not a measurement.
{"material": "amorphous Bi₄₉Ti₃₁Nb₂₀ oxide", "nominal_atomic_percent": {"Bi": 17.16, "Nb": 7.01, "O": 64.97, "Ti": 10.86}, "how_its_cells_were_made": "The learned potential PET-MAD-S 1.6 cooled 6 melts of about 100 atoms (starting temperature 3400 to 3900 K) at 75 to 85 K/ps, with its pressure corrected to DFT's, to 45% of their starting temperature, and then to 300 K in a few ps. VASP, in r²SCAN+rVV10 without spin, then relaxed each glass's atoms and volume at 0 K. Springs kept the hot anions from pairing. So fast a quench leaves more disorder than a real glass has, and the composition may really crystallise or unmix.", "cell": "Number 3 of 6. One cell's values scatter about the glass's.", "atoms_in_the_cell": {"Bi": 17, "Nb": 7, "O": 65, "Ti": 11}, "structure": {"method": "A learned potential's quench, last relaxed in r²SCAN+rVV10 by our DFT code.", "cubic_cell_side_angstrom": 11.266, "positions_angstrom": {"Bi": [[7.1, 1.48, 7.24], [10.77, 7.29, 1.91], [5.94, 4.61, 3.13], [5.07, 6.01, 11.06], [4.32, 1.87, 1.14], [8.65, 1.79, 11.11], [1.65, 4.3, 0.76], [9.69, 3.61, 2.83], [8.58, 6.5, 5.55], [10.66, 6.43, 9.75], [4.68, 10.75, 9.17], [0.13, 1.61, 5.71], [2.55, 9.14, 0.32], [7.83, 8.4, 9.99], [6.1, 10.12, 1.21], [2.39, 10.13, 6.48], [6.13, 10.13, 5.31]], "Nb": [[4.85, 7.02, 5.35], [9.4, 10.75, 3.37], [1.11, 5.38, 4.9], [0.85, 0.91, 1.85], [2.75, 6.97, 8.07], [1.34, 1.43, 9.69], [9.86, 9.81, 7.16]], "O": [[4.15, 6.12, 7.02], [3.06, 1.39, 8.97], [5.67, 1.37, 9.36], [8.91, 1.39, 2.62], [10.32, 9.2, 8.96], [3.94, 4.9, 2.08], [8.98, 5.81, 2.32], [3.65, 7.94, 9.32], [10.78, 0.24, 0.74], [4.89, 6.98, 3.44], [2.56, 7.35, 1.43], [0.25, 10.69, 6.82], [3.22, 3.75, 7.91], [6.14, 6.05, 9.26], [8.22, 3.04, 9.23], [0.34, 3.67, 4.96], [1.99, 1.44, 0.24], [9.43, 10.36, 5.16], [9.39, 2.34, 6.84], [5.82, 10.92, 7.25], [9.02, 3.64, 0.8], [5.59, 5.04, 5.31], [11.19, 0.54, 3.49], [0.37, 8.67, 0.13], [6.35, 1.07, 1.53], [0.02, 5.56, 0.34], [1.75, 10.38, 1.87], [4.37, 11.16, 0.23], [1.81, 5.85, 9.32], [1.52, 5.43, 6.84], [2.27, 1.16, 5.54], [0.69, 2.38, 7.83], [2.84, 1.2, 2.84], [6.9, 7.26, 0.35], [5.22, 2.51, 3.34], [4.45, 11.26, 4.48], [8.82, 10.06, 10.98], [9.24, 8.07, 6.75], [3.21, 3.71, 5.02], [9.82, 9.22, 2.53], [10.74, 4.6, 8.42], [4.4, 3.75, 10.53], [7.67, 3.28, 3.62], [8.63, 5.51, 10.02], [1.42, 5.38, 2.93], [10.94, 6.47, 4.81], [8.15, 5.34, 7.26], [2.82, 6.52, 4.72], [10.41, 1.68, 9.79], [1.29, 3.42, 10.03], [5.81, 3.73, 7.99], [2.08, 9.65, 4.49], [4.86, 2.26, 6.16], [1.67, 8.21, 7.27], [7.47, 10.7, 3.16], [9.4, 7.32, 0.24], [6.66, 7.54, 5.55], [4.32, 8.72, 5.95], [0.45, 2.81, 1.81], [6.57, 4.78, 0.74], [7.08, 0.97, 5.1], [0.95, 10.86, 9.81], [4.24, 9.51, 2.31], [6.16, 9.67, 10.23], [8.56, 10.95, 7.7]], "Ti": [[4.42, 4.06, 6.4], [3.12, 10.51, 3.3], [8.21, 5.7, 0.6], [3.71, 1.92, 4.72], [3.14, 6.35, 2.83], [7.33, 4.81, 8.71], [7.07, 1.52, 3.33], [4.51, 2.83, 9.04], [9.96, 2.92, 8.41], [1.39, 4.21, 8.25], [10.65, 10.01, 10.63]]}}, "density": {"method": "The volume that VASP's r²SCAN+rVV10 gave after the learned potential's quench.", "known_error": "It was 4% from the measured density (root mean square) in 45 oxide glasses and dense films.", "g_per_cm3": 6.7}, "thermal_conductivity": {"method": "Calculated by the harmonic theory of Allen and Feldman, in r²SCAN+rVV10 without spin, by our plane-wave PAW DFT code. That relaxed the cell's atoms again at its volume, to 0.003 eV/Å, and found its force constants by perturbation theory, at 500 eV and Γ. They were interpolated to 4×4×4 wavevectors, with the long-ranged forces of the Born charges. A mode's diffusivity sums its couplings to the others by the heat flux, and we gave that sum's delta function a Gaussian's standard deviation of 0.98 meV, which is four spacings of the lower half of the modes. The modes have Bose–Einstein statistics, and the structure is frozen at every temperature. Anharmonicity, the long free paths of sound waves, any electrons' heat and a film's interfaces are left out.", "known_error": "It usually reads low, and it failed its check on films. For about 55 bulk oxide glasses at room temperature, it gave a median 0.8 of the measured value, and 0.65 to 1.1 for eight in ten. About a quarter of those were measured as diffusivities, which we multiplied by our own heat capacities. For 19 oxide and nitride films the median was 0.8 too, but that range was 0.5 to 1.6, and it predicted the changes between one laboratory's films no better than assuming none. In–Zn and In–Ga–Zn oxides read 0.45 to 0.75, and no oxide of Hf or Zr could be checked. Other temperatures are nearly unchecked, and the cold values can be much lower still, as Si₃N₄'s was at 100 K.", "at_300_k_w_per_m_k": 0.661, "along_x_y_and_z_at_300_k_w_per_m_k": [0.685, 0.641, 0.655], "by_temperature_w_per_m_k": {"100 K": 0.324, "150 K": 0.451, "200 K": 0.545, "250 K": 0.612, "300 K": 0.661, "400 K": 0.721, "500 K": 0.755, "600 K": 0.776}}, "dielectric_response": {"method": "Perturbation theory in r²SCAN+rVV10 by our DFT code, on a shifted 2×2×2 mesh, with the ions' part from the harmonic modes at Γ. One soft mode can dominate that part in a cell.", "known_error": "These weren't themselves checked against measurements. In 356 oxide cells both constants were a median 2% above those of a method in VASP, whose static constant erred by about 25% against measured oxides. That one was 1.6 to 1.8 times too high for five of nine films with much La or Zr, and only 0.4 to 0.6 of the four highest measured constants, those of Nb₂O₅, SrTa₂O₆, LaLuO₃ and a bismuth borate.", "electronic_dielectric_constant": 5.3, "static_dielectric_constant": 30.0, "mean_born_charges_e": {"Bi": 4.51, "Nb": 6.18, "O": -2.65, "Ti": 4.78}}, "run_times": ["r²SCAN+rVV10 relaxation, perturbation theory with a field and Allen–Feldman sums in our DFT code (100 atoms): 810 s on 16 vCPUs (AMD EPYC)."]}